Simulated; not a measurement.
{"formula": "BaS2", "space_group": "C2/c", "property": "point defect", "of": {"defect": "interstitial H"}, "method": {"name": "HSE06 supercell at one k-point, with the atoms held where r²SCAN+rVV10 left them after a search in PBEsol, and corrected for its size", "program": "VASP 6.6.1, with our DFT code for the band gap and the permittivities, and pydefect 0.10.1 for the correction", "known_error": "This sort of defect wasn't checked systematically, but donors' levels deeper than 0.1 eV were 0.3 eV from measured ones on average, and anion vacancies' 0.5 eV."}, "notes": ["Charges from +1 to −1 were calculated, in a supercell of 48 atoms whose images lie 9.5 Å apart. There, at one mean-value k-point, away from Γ, VASP relaxed eleven defect structures with PBEsol, and then, with r²SCAN+rVV10, the best at each charge that the defect held. A relaxation stops, often at its first step in the second functional, once it is predicted to gain under 4 meV more in the first or 8 meV in the second, and that gain is counted. One that runs out of steps may have up to 50 meV left. The size correction (after Kumagai and Oba) uses a static permittivity of 8.1 to 10.0 by axis.", "Only the nearest neighbours are listed, so longer bonds may be left out.", "The remaining notes are on the crystal's structure and ground state.", "The gap in r²SCAN+rVV10 is typically 20 to 30% too narrow, by our tests."], "caution": "Some of these results are doubtful; see the notes after them.", "structure": {"cell": {"a": 9.302, "b": 4.739, "c": 9.03, "beta": 118.32}, "sites": [["Ba", "4e", 0, 0.1437, 0.25], ["S", "8f", 0.1612, 0.353, 0.0221]], "relaxed_in": "r²SCAN+rVV10", "starting_structure": "a measured one from the Crystallography Open Database"}, "values": {"host_band_gap_eV": 2.71, "stable_charges": [1, -1], "further_charges_may_be_stable": true, "transition_levels": [{"charges": "+1/-1", "above_valence_band_eV": 1.53, "below_conduction_band_eV": 1.18}]}, "ground_state": {"method": "r²SCAN+rVV10", "program": "our DFT code", "energy_above_hull_meV_per_atom": 6, "magnetic_order": "none"}, "notes_on_the_results": {"notes": ["VASP then ran HSE06 on three of the defect's structures and on the perfect cell, with the atoms held. Those are the states that were stable in r²SCAN or might become so, and the hybrid hasn't tested any other charge. The valence-band top is the perfect cell's highest level, moved by r²SCAN's step from its k-point to the true top, and the gap of 2.7 eV is HSE06's by our DFT code.", "As the Fermi level rises through the gap, the defect's charge goes from +1 to −1. (+1/−1) lies 1.53 eV above the valence-band top and 1.18 eV below the conduction-band bottom. It takes more than one electron at once, but there the charge 0 lies 0.07 eV higher, so near that a negative U isn't shown.", "Counting from the valence-band top, the study from r²SCAN+rVV10's energies, in the same gap, has (+1/0) at 1.40 eV; (0/−1) at 1.45 eV.", "At a charge of +1, it has 1 S at 1.40 Å. At a charge of −1, it has 1 S at 1.34 Å, and one S atom has moved 0.9 Å towards it.", "HSE06 often makes so wide a gap too narrow, by a few tenths of an eV or, in the widest, by over 2 eV, so levels may lie further from one edge or both than is given, and one just inside the true gap may be missed.", "The remaining notes are on the crystal's structure and ground state.", "Learned potentials relaxed some other structures of this formula and put them higher, and DFT didn't calculate them, so one may still be lower."]}, "run_times": {"this_property": ["Our DFT code, r²SCAN single point, 2 runs (6 atoms): 5 s (64 k-points) and 9 s (240 k-points) on 4 vCPUs (AMD EPYC).", "Our DFT code, r²SCAN single point with band energies, 3 runs (6 atoms): from 6 s (64 k-points, bands at 20 k-points) to 10 s (64 k-points, bands at 103 k-points) on 4 vCPUs (AMD EPYC), summing to 23 s.", "Our DFT code, HSE06 single point with band energies (6 atoms, 64 k-points, bands at 2 k-points): 34 s on 16 vCPUs (AMD EPYC).", "Our DFT code, r²SCAN DFPT Γ-point phonons, permittivity and Born charges with their ground state (6 atoms, 98 k-points, further k-points of its own for the field's response): 12 s on 16 vCPUs (AMD EPYC).", "pydefect, finite-size charge corrections, 13 runs: 2 s each on 4 vCPUs (AMD EPYC), summing to 26 s.", "Its runs, timed or not, include those on the perfect crystal, and the semilocal search for the defect's structures."]}}